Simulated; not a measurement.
{"formula": "ScPSe3S", "space_group": "P-1", "property": "band gap", "method": {"name": "HSE06, without phonons or spin–orbit coupling, but for the values that name the coupling", "program": "dft", "known_error": "In our tests on 150 semiconductors to which it gave 1 to 4 eV, HSE06 missed the measured gap by 0.3 eV on average, and was up to about 1 eV too narrow in ionic ones."}, "notes": ["HSE06's band edges were sought on its k-mesh, at points where the ground state's bands lie at or near their edges, and where its own levels pointed to a narrower gap. So a place that symmetry doesn't fix is usually taken from those bands, and is only rough.", "Coordinates of k are in the reciprocal axes of the conventional cell."], "structure": {"cell": {"a": 6.38, "b": 6.663, "c": 6.867, "alpha": 86.74, "beta": 88.55, "gamma": 82.92}, "sites": [["Sc", "2i", 0.2025, 0.1953, 0.0612], ["P", "2i", 0.3036, 0.7622, 0.8062], ["Se", "2i", 0.1013, 0.5218, 0.7656], ["Se", "2i", 0.3986, 0.7786, 0.113], ["Se", "2i", 0.4156, 0.2591, 0.3787], ["S", "2i", 0.0843, 0.0142, 0.753]], "relaxed_in": "r²SCAN+rVV10", "starting_structure": "a calculated one from the Open Quantum Materials Database"}, "values": {"band_gap_eV": 1.89, "gap_type": "indirect", "valence_top_at": "near k = (−0.4, 0.03, 0.12)", "conduction_bottom_at": "near k = (0.09, 0.04, 0.3)", "least_direct_gap_eV": 1.98, "least_direct_gap_at": "near k = (0.09, 0.04, 0.3)", "band_gap_with_spin_orbit_eV": 1.88}, "ground_state": {"method": "r²SCAN+rVV10", "program": "dft", "energy_above_hull_meV_per_atom": 1, "band_gap_eV": 1.31, "magnetic_order": "none"}, "notes_on_the_results": {"notes": ["The gap with spin–orbit coupling is HSE06's, less the 0.01 eV that the coupling takes from the gap in r²SCAN on this structure."]}, "run_times": {"this_property": ["HSE06 single point with band energies (12 atoms, 60 k-points, bands at 8 k-points): 29 s on 32 vCPUs (AMD EPYC).", "r²SCAN single point (12 atoms, 36 k-points): 10 s on 4 vCPUs (AMD EPYC).", "r²SCAN single point (12 atoms, 144 k-points): 12 s on 16 vCPUs (AMD EPYC).", "r²SCAN single point with band energies, 3 runs (12 atoms, 36 k-points): from 7 s (bands at 67 k-points) to 16 s (bands at 148 k-points) on 16 vCPUs (AMD EPYC), summing to 31 s.", "r²SCAN+SOC single point with band energies (12 atoms, 36 k-points, with a search for the band edges over many further k-points): 17 s on 16 vCPUs (AMD EPYC).", "Together these used 32 vCPU-minutes.", "Of these, the runs added for a study of the band edges with spin–orbit coupling (methods run: r²SCAN, r²SCAN+SOC) used 17 vCPU-minutes.", "A calculation may also rest on runs that weren't added for it."]}}